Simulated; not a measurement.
{"reaction": "AsCl2(OiPr) → AsCl2 + OiPr", "what": "Loss of OiPr from dichloro(isopropoxy)arsine as a radical, in the gas", "ligands": {"OiPr": "isopropoxo"}, "about": "Each species is calculated as one uncharged molecule in vacuum, in its lowest form found, whatever its form in a real solid, liquid or vapour. Molecules are chosen to fill series, and some have never been made.", "series": ["Loss of OiPr from MCl2(OiPr) as a radical, in the gas", "Loss of X from AsCl2X as a radical, in the gas", "Loss of OiPr from As(OiPr)Z2 as a radical, in the gas"], "method": {"program": "The DFT code, in Gaussian basis sets, with all electrons and scalar relativity (X2C).", "structures": "Shapes, conformers and spins were searched with the learned potential OrbMol-v2. The lowest few of each spin were then relaxed in PBE0-D3(BJ), which also gave the harmonic vibrations. That used x2c-TZVPPall on C and H, and the energies' basis on other atoms.", "energies": "Single points on those structures, each with a search for lower electronic states, in x2c-TZVPPall (quadruple zeta from K on) with added diffuse functions, and with no counterpoise correction. Open shells are unrestricted, and so is a singlet where that lowers it. Each species has the spin that is lowest in ωB97M-V, which is the main method. ωB97M(2) is a double hybrid.", "CCSD(T)": "On restricted Hartree–Fock orbitals, in x2c-TZVPPall, plus MP2's change on going to x2c-QZVPPall with added diffuse functions. Hf to Hg instead have cc-pwCVTZ-PP and cc-pwCVQZ-PP, with core potentials. The valence is correlated, with any shells just under it, and the rest is frozen. It isn't extrapolated to a complete basis.", "thermal_terms": "An ideal gas at 1 bar, of rigid rotors with PBE0-D3(BJ)'s unscaled harmonic vibrations. The entropy of modes under about 100 cm⁻¹ is damped by Grimme's formula. Only one conformer counts, so entropies and free energies of floppy molecules are rough. All the methods share these terms, and the spin–orbit shift.", "charges_and_bond_orders": "Intrinsic charges and spin populations come from the DFT code's own form of intrinsic atomic orbitals, and bond orders are Wiberg–Mayer indices in similar orbitals.", "spin_orbit_coupling": "Only degenerate radicals' first-order lowering is counted, from their PBE0 orbitals, or for a free atom from the DFT code's built-in PBE atom."}, "check_against_measurements": "This reaction counts as unchecked, as the check had too few cases like it. On 36 measured main-group bond enthalpies (nearly all to H, halogens or alkyls, and none of them to Ga or In), ωB97M-V is off by a mean of 10 kJ/mol (3.1%), and passes the marks that were set beforehand.", "check_of_the_search": "Of 139 random reactions that were searched again, with 2.5 times the effort and other random starts, 0 of 263 species and 2 of 32 saddles came out over 4 kJ/mol lower. The largest fall in a barrier was 41 kJ/mol (13%). The reaction enthalpies moved by a mean of 0.1 kJ/mol (0.04%). That leaves out 1 whose repeat hadn't ended.", "products_less_reactants": {"enthalpy_at_298_K_kJ_per_mol": {"ωB97M-V": 314.5, "PBE0-D3(BJ)": 301.9, "r²SCAN-D4": 298.8, "ωB97M(2)": 327.9, "CCSD(T)": 322.8}, "agreement": "The 5 values agree on its sign. They span 29 kJ/mol, or 9% of ωB97M-V's.", "its_parts_kJ_per_mol": {"ωB97M-V electronic energy": 325.5, "spin–orbit shift": 0.0, "PBE0-D3(BJ) zero-point energy": -12.0, "heating to 298 K": 1.0}, "PBE0-D3(BJ)_entropy_at_298_K_J_per_mol_K": 190, "ωB97M-V_Gibbs_energy_at_1_bar_kJ_per_mol": {"298 K": 258, "500 K": 218, "700 K": 178}, "D3(BJ)_dispersion's_part_of_PBE0's_value_kJ_per_mol": 14.8}, "the_broken_bond_in_PBE0-D3(BJ)": {"ligand": "OiPr", "distances_Å": {"As–O": 1.736}, "bond_order": 0.92, "relaxed_force_constant_N_per_m": 402, "ligand's_intrinsic_charge_e": -0.33, "ligand's_Bader_charge_e": -0.54, "electronic_energy_to_part_the_unrelaxed_fragments_kJ_per_mol": 325, "their_relaxation_afterwards_kJ_per_mol": {"the rest": -3, "the ligand": -9}}, "ceilings_on_the_rate": {"method": "A rough ceiling, as no path was searched: the equilibrium constant, times the rate at which the two products would rejoin if every collision of hard spheres 5 Å across did so, and at most kT/h. A barrier to rejoining, a change of spin or the need to line up makes the real rate lower, perhaps by powers of ten. It's the forward rate alone, in the high-pressure limit, so a small molecule at a reactor's pressure can be far slower, and a surface far faster. The rates aren't checked against measurements, and an error of 10 kJ/mol changes one 8-fold at 300 °C. The methods share their entropies, whose error can be tenfold too, and isn't in the spread.", "200 °C": {"log10_of_the_rate_per_s": {"ωB97M-V": -14.8, "PBE0-D3(BJ)": -13.5, "r²SCAN-D4": -13.1, "ωB97M(2)": -16.3, "CCSD(T)": -15.8}, "spread_across_methods_in_powers_of_ten": 3.2, "in_ωB97M-V": {"set_by": "the products' parting", "ΔH_kJ_per_mol": 313, "log10_of_the_prefactor_of_exp(−ΔH/RT)_per_s": 19.7}}, "300 °C": {"log10_of_the_rate_per_s": {"ωB97M-V": -8.8, "PBE0-D3(BJ)": -7.6, "r²SCAN-D4": -7.3, "ωB97M(2)": -10.0, "CCSD(T)": -9.5}, "spread_across_methods_in_powers_of_ten": 2.7, "in_ωB97M-V": {"set_by": "the products' parting", "ΔH_kJ_per_mol": 312, "log10_of_the_prefactor_of_exp(−ΔH/RT)_per_s": 19.6}}, "400 °C": {"log10_of_the_rate_per_s": {"ωB97M-V": -4.5, "PBE0-D3(BJ)": -3.5, "r²SCAN-D4": -3.3, "ωB97M(2)": -5.6, "CCSD(T)": -5.2}, "spread_across_methods_in_powers_of_ten": 2.3, "in_ωB97M-V": {"set_by": "the products' parting", "ΔH_kJ_per_mol": 310, "log10_of_the_prefactor_of_exp(−ΔH/RT)_per_s": 19.6}}}, "species": [{"species": "AsCl2(OiPr)", "name": "dichloro(isopropoxy)arsine", "formula": "C3H7AsCl2O", "spin": "singlet", "starts_relaxed": {"by the learned potential": 32, "by DFT, until clearly higher": 1}, "in_PBE0-D3(BJ)": {"bonds_to_the_centre": [{"ligand": "Cl", "count": 2, "distances_Å": {"As–Cl": 2.196}, "bond_order": 0.86, "relaxed_force_constant_N_per_m": 202, "ligand's_intrinsic_charge_e": -0.32}, {"ligand": "OiPr", "count": 1, "distances_Å": {"As–O": 1.736}, "bond_order": 0.92, "relaxed_force_constant_N_per_m": 402, "ligand's_intrinsic_charge_e": -0.33}], "angles_degrees": {"Cl–As–Cl": [97], "Cl–As–O": [101]}, "centre's_charge_e": {"intrinsic": 0.98, "Bader": 1.56}, "dipole_moment_D": 1.63, "highest_filled_level_eV": -8.44, "orbital_gap_eV": 7.08, "zero_point_energy_kJ_per_mol": 265.9, "entropy_at_298_K_J_per_mol_K": 410, "strongest_harmonic_infrared_bands_[cm⁻¹,km/mol]": [[369, 95], [394, 49], [883, 55], [980, 188], [1131, 70]], "atoms_Å": "As 0.000 0.000 0.000; Cl 0.202 1.708 1.366; Cl -1.682 -0.973 1.024; C -1.669 2.950 -1.722; C -2.007 1.570 -1.209; C -3.118 0.898 -1.982; O -0.825 0.750 -1.330; H -1.358 2.899 -2.767; H -2.544 3.600 -1.653; H -0.863 3.391 -1.137; H -2.281 1.629 -0.152; H -3.322 -0.094 -1.579; H -2.841 0.799 -3.034; H -4.030 1.493 -1.920"}}, {"species": "AsCl2", "name": "arsenic dichloride", "formula": "AsCl2", "spin": "doublet", "⟨S²⟩_in_ωB97M-V": 0.753, "starts_relaxed": {"by the learned potential": 8, "by DFT, until clearly higher": 3}, "in_PBE0-D3(BJ)": {"bonds_to_the_centre": [{"ligand": "Cl", "count": 2, "distances_Å": {"As–Cl": 2.158}, "bond_order": 1.02, "relaxed_force_constant_N_per_m": 240, "ligand's_intrinsic_charge_e": -0.25}], "angles_degrees": {"Cl–As–Cl": [101]}, "centre's_charge_e": {"intrinsic": 0.51, "Bader": 0.94}, "centre's_intrinsic_spin_population": 0.87, "dipole_moment_D": 1.55, "highest_filled_level_eV": -6.62, "orbital_gap_eV": 3.27, "zero_point_energy_kJ_per_mol": 5.9, "entropy_at_298_K_J_per_mol_K": 300, "strongest_harmonic_infrared_bands_[cm⁻¹,km/mol]": [[161, 1], [402, 94], [425, 27]], "atoms_Å": "As 0.000 0.000 0.000; Cl -0.636 -0.340 2.035; Cl 1.791 -1.202 -0.069"}}, {"species": "OiPr", "name": "isopropoxyl radical", "formula": "C3H7O", "smiles": "CC(C)[O]", "spin": "doublet", "⟨S²⟩_in_ωB97M-V": 0.754}], "run_times": ["search over shapes, conformers and spins, with the learned potential OrbMol-v2, 3 runs (3 to 14 atoms): 11 to 70 s each on 4 vCPUs (AMD EPYC).", "PBE0-D3(BJ) relaxations and vibrations, in the DFT code (14 atoms): 147 s on 8 vCPUs (AMD EPYC).", "single points in four functionals, with PBE0's charges and bond orders, in the DFT code (14 atoms): 92 s on 8 vCPUs (AMD EPYC).", "PBE0-D3(BJ) relaxations and vibrations, in the DFT code, 2 runs (3 to 11 atoms): 35 to 106 s each on 4 vCPUs (AMD EPYC).", "single points in four functionals, with PBE0's charges and bond orders, in the DFT code, 2 runs (3 to 11 atoms): 32 to 49 s each on 4 vCPUs (AMD EPYC).", "CCSD(T) in a triple-zeta basis, and MP2 in a quadruple-zeta one, in the DFT code (14 atoms): 127 s on 16 vCPUs (AMD EPYC).", "CCSD(T) in a triple-zeta basis, and MP2 in a quadruple-zeta one, in the DFT code (3 atoms): 23 s on 4 vCPUs (AMD EPYC).", "CCSD(T) in a triple-zeta basis, and MP2 in a quadruple-zeta one, in the DFT code (11 atoms): 95 s on 8 vCPUs (AMD EPYC).", "PBE0-D3(BJ) single points of the two unrelaxed fragments, in the DFT code (11 atoms): 11 s on 4 vCPUs (AMD EPYC)."]}